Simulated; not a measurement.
{"formula": "CoSe", "space_group": "P6_3/mmc", "property": "magnetocrystalline anisotropy and orbital moments", "method": {"name": "r²SCAN with spin–orbit coupling, in the projected form, by second variation, summed by tetrahedra", "program": "dft", "known_error": "On 20 ferromagnetic metals in our tests, given their measured structures and orders, it had the measured easy direction for 16 and the anisotropy constant within a factor of two for 10, but another order can reverse its sign. r²SCAN has no unique form for spins that can tilt. On 60 random magnets with small cells, in the DFT code but with smearing, older PAW data and coarser k-meshes, the spin–orbit part in its multicollinear form, which we trust less, differed from the projected form's by a median of 21%, and had the other sign for 6. In the projected form, second variation came within 10% of self-consistent runs for 56 of the 58 of those that had both."}, "notes": ["The anisotropy field is 2K/M, the magnetic hardness is √(K/μ₀M²), and the bound on the energy product is for a coercivity as large as that field.", "The anisotropy is for 0 K, and includes the dipolar energy. We haven't tested the orbital moments against measurements.", "The remaining notes are on the crystal's structure and ground state.", "A real form can lie above another if it is made at high pressure or temperature. DFT can also misrank two forms, as r²SCAN puts rutile above anatase, and hcp Co above bcc.", "A non-collinear magnetic order, of which none was calculated, may be lower.", "Without a U, r²SCAN can turn an insulating sulfide or selenide with moments into a metal, as r²SCAN did GaV₄S₈ in our tests, though most such metals had no gap in HSE06 either.", "r²SCAN can give a metal moments that are too large, or that the real one lacks, and can choose the wrong order."], "structure": {"cell": {"a": 3.737, "c": 5.175}, "sites": [["Co", "2a", 0, 0, 0], ["Se", "2c", "1/3", "2/3", 0.25]], "relaxed_in": "r²SCAN", "starting_structure": "a calculated one from the Materials Project"}, "values": {"anisotropy_constant_MJ_per_m3": 1.52, "anisotropy_energy_meV_per_magnetic_atom": 0.3, "easy_axis": "c", "direction_is_clear_of_the_k_point_error": true, "anisotropy_field_T": 7.2, "magnetic_hardness_parameter": 2.6, "bound_on_the_energy_product_kJ_per_m3": 56, "spin_magnetisation_T": 0.53, "orbital_moments_μB": {"spins along c": {"Co": 0.065, "Se": 0.011}, "spins along a": {"Co": 0.061, "Se": 0.011}}}, "ground_state": {"method": "r²SCAN", "program": "dft", "energy_above_hull_meV_per_atom": 85, "magnetic_order": "ferromagnetic"}, "notes_on_the_results": {"notes": ["Spin–orbit coupling is added to the collinear state by second variation. In r²SCAN the spin moments within atomic spheres are Co 1.56, Se −0.11 μB.", "The easy axis is c. Spins at right angles to it, along a, cost 0.297 meV per magnetic atom more, so K = 1.52 MJ/m³, to within about 0.07 from the k-points and how they are summed.", "In meV per magnetic atom, the energy along a less that along c is made of +0.275 from spin–orbit coupling in second variation with smearing, +0.008 from removing the smearing and +0.015 from the dipolar fields between the atoms (without a sample's shape). Half the change in each element's spin–orbit energy is Co +0.094, Se +0.175. That splits what two elements cause together equally between them, and would add up to the first part if second order were exact.", "Orbital moments are means over a site's atoms, projected on orthogonalised (Löwdin) atomic orbitals, in second variation, and positive where parallel to the atom's spin.", "The dipolar part is summed over the spin density of the run without spin–orbit coupling. It leaves out each atom's field on itself, taking an atom to be all the points that lie nearest to it.", "In its projected form, r²SCAN sees the spin density only along the direction that is being tested, so a tilt of the spins away from that direction has no exchange field.", "The finest k-mesh has 5,600 points. The directions' energies are summed on it by tetrahedra, which have no smearing but converge more slowly with the k-mesh. The density, the spin and orbital moments and the elements' shares have a Gaussian smearing of 0.1 eV. The PAW data and the cutoff, of 561 eV, are the defaults of the DFT code.", "The remaining notes are on the crystal's structure and ground state.", "The crystal lies 85 meV per atom above another structure of this formula, one built by analogy with a form of MnSe, in space group F-43m."]}, "run_times": {"this_property": ["r²SCAN single point (4 atoms, 700 k-points, spin-polarised): 6 s on 4 vCPUs (Intel Xeon).", "NumPy and SciPy, dipolar sum over the spin density: 1 s on 4 vCPUs (Intel Xeon).", "r²SCAN single point with force-theorem magnetic anisotropy, continued from the converged state (4 atoms, 700 k-points, 5,600-point k-mesh for the non-self-consistent bands, spin-polarised): 44 s on 4 vCPUs (Intel Xeon).", "Together these used 3.4 vCPU-minutes."]}}